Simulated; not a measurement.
{"formula": "RhPt3Ga2", "space_group": "Pmc2_1", "property": "plasma frequency and Fermi velocity", "method": {"name": "r²SCAN", "program": "The DFT code and BoltzTraP2 26.3.1", "known_error": "In our tests on 28 metals, its plasma frequencies missed the measured ones by 13% in the median and were mostly too high, most of all in the magnets Fe and FeSn, at 1.7 and 2.6 times the measured."}, "notes": ["BoltzTraP2 interpolated the bands from 507 irreducible k-points. The sums over the Fermi surface are at 300 K, without spin–orbit coupling. The plasma frequency is Drude's, unscreened. All electrons are taken to have one mean free path λ, which isn't calculated. Correlations that make electrons heavier are left out."], "structure": {"cell": {"a": 4.077, "b": 7.82, "c": 5.492}, "sites": [["Rh", "2a", 0, 0.037, 0], ["Pt", "2a", 0, 0.3186, 0.3719], ["Pt", "2b", 0.5, 0.1801, 0.6992], ["Pt", "2b", 0.5, 0.4617, 0.0737], ["Ga", "2a", 0, 0.3462, 0.8458], ["Ga", "2b", 0.5, 0.1417, 0.2327]], "relaxed_in": "r²SCAN", "starting_structure": "a calculated one from the Alexandria database"}, "values": {"plasma_frequency_eV": 3.29, "rms_fermi_velocity_1e5_m_per_s": 3.86, "resistivity_times_mean_free_path_1e-16_ohm_m2": 19.2, "lowest_plasma_frequency_eV": 2.81, "highest_plasma_frequency_eV": 4.05, "resistivity_times_mean_free_path_along_best_axis_1e-16_ohm_m2": 13.6, "resistivity_times_mean_free_path_along_worst_axis_1e-16_ohm_m2": 27.7}, "ground_state": {"method": "r²SCAN", "program": "dft", "energy_above_hull_meV_per_atom": 0, "magnetic_order": "none"}, "notes_on_the_results": {"notes": ["The plasma frequency is 4.05 eV along b, 2.85 along c and 2.81 along a, with a root mean square of 3.29. On their own k-mesh, these sums have 0.40 states per eV and atom at the Fermi level.", "The resistivity times λ is 13.6 × 10⁻¹⁶ Ω m² along b, 21.3 along c and 27.7 along a, with a harmonic mean of 19.2."]}, "run_times": {"this_property": ["r²SCAN single point with band energies, 5 runs (12 atoms, 240 k-points): from 14 s (bands at 84 k-points) to 38 s (bands at 320 k-points) on 16 vCPUs (AMD EPYC), summing to 2.4 min.", "BoltzTraP2, band interpolation and Boltzmann transport, 3 runs (12 atoms, 7 bands): from 3 s (84 irreducible k-points) to 7 s (507 irreducible k-points) on 4 vCPUs (AMD EPYC), summing to 14 s.", "Together these used 39 vCPU-minutes."]}}